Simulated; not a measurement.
{"formula": "FrBrF2", "space_group": "R-3m", "property": "band gap", "method": {"name": "HSE06, without phonons or spin–orbit coupling, but for the values that name the coupling", "program": "dft"}, "notes": ["The change that spin–orbit coupling makes to the gap is from HSE06 made self-consistent with it.", "Coordinates of k are in the reciprocal axes of the conventional cell.", "The remaining notes are on the crystal's structure and ground state.", "Nearly all the compounds of Fr from which the hull is built are copies of like elements' compounds, so a missing competing phase is likelier than usual."], "values": {"band_gap_eV": 4.86, "gap_type": "indirect", "valence_top_at": "Γ", "conduction_bottom_at": "zone-boundary point k = (0, 0, 1.5)", "least_direct_gap_eV": 4.96, "least_direct_gap_at": "zone-boundary point k = (0, 0, 1.5)", "band_gap_with_spin_orbit_eV": 4.71, "least_direct_gap_with_spin_orbit_eV": 4.81}, "structure": {"cell": {"a": 5.112, "c": 17.425}, "sites": [["Fr", "3a", 0, 0, 0], ["Br", "3b", 0, 0, 0.5], ["F", "6c", 0, 0, 0.3868]], "relaxed_in": "r²SCAN", "starting_structure": "a guess, made by putting other elements into another crystal's structure, with its cell estimated from like compounds, by learned potentials and a fit to DFT's volumes"}, "ground_state": {"method": "r²SCAN", "program": "dft", "energy_above_hull_meV_per_atom": 0, "band_gap_eV": 3.68, "band_gap_with_spin_orbit_eV": 3.54, "magnetic_order": "none"}, "notes_on_the_results": {"on_the_method": {"known_error": "In our tests on ten ionic halides to which it gave 4 to 6 eV, HSE06 was 1.1 to 2.6 eV narrower than the measured band gap."}}, "run_times": {"this_property": ["HSE06 single point with band energies, 2 runs (4 atoms): 5 s (36 k-points, bands at 1 k-point) and 9 s (50 k-points, bands at 2 k-points) on 16 vCPUs (Intel Xeon).", "HSE06+SOC single point with band energies (4 atoms, 36 k-points, bands at 1 k-point): 2.6 min on 16 vCPUs (Intel Xeon).", "Together these used 46 vCPU-minutes."]}}